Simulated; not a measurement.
{"material": "amorphous B₅₁Al₂₉Si₂₀ oxide", "nominal_atomic_percent": {"Al": 11.15, "B": 19.62, "O": 61.54, "Si": 7.69}, "how_its_cells_were_made": "The learned potential PET-MAD-S 1.6 cooled 6 melts of about 99 atoms (starting temperature 3500 to 4300 K) at 95 to 120 K/ps, with its pressure corrected to DFT's, to 45% of their starting temperature, and then to 300 K in a few ps. VASP, in r²SCAN+rVV10 without spin, then relaxed each glass's atoms and volume at 0 K. Springs kept the hot anions from pairing. So fast a quench leaves more disorder than a real glass has, and the composition may really crystallise or unmix.", "cells": 6, "density": {"method": "The volume that VASP's r²SCAN+rVV10 gave after the learned potential's quench.", "known_error": "It was 4% from the measured density (root mean square) in 45 oxide glasses and dense films.", "g_per_cm3": 2.24}, "thermal_conductivity": {"method": "Calculated by the harmonic theory of Allen and Feldman, in r²SCAN+rVV10 without spin, by our plane-wave PAW DFT code. That relaxed each cell's atoms again at its volume, to 0.003 eV/Å, and found its force constants by perturbation theory, at 500 eV and Γ. They were interpolated to 4×4×4 wavevectors, with the long-ranged forces of the Born charges. A mode's diffusivity sums its couplings to the others by the heat flux, and we gave that sum's delta function a Gaussian's standard deviation of 1.7 to 1.8 meV, which is four spacings of the lower half of the modes. The modes have Bose–Einstein statistics, and the structure is frozen at every temperature. Anharmonicity, the long free paths of sound waves, any electrons' heat and a film's interfaces are left out.", "known_error": "It usually reads low, and it failed its check on films. For about 55 bulk oxide glasses at room temperature, it gave a median 0.8 of the measured value, and 0.65 to 1.1 for eight in ten. About a quarter of those were measured as diffusivities, which we multiplied by our own heat capacities. For 19 oxide and nitride films the median was 0.8 too, but that range was 0.5 to 1.6, and it predicted the changes between one laboratory's films no better than assuming none. In–Zn and In–Ga–Zn oxides read 0.45 to 0.75, and no oxide of Hf or Zr could be checked. Other temperatures are nearly unchecked, and the cold values can be much lower still, as Si₃N₄'s was at 100 K.", "numerical_tests": "In tests on three to fourteen oxide cells each, other k-points, a higher cutoff or HSE06 moved the value at 300 K by under 2%. Twice the atoms moved Al₂O₃'s by 2%, and SiO₂'s by −1 ± 8%. VASP's force constants, with our own sum, agreed within 3% in two cells.", "cautions": ["Some of these results are doubtful; see the notes after them."], "at_300_k_w_per_m_k": 0.775, "its_standard_error_over_the_cells": 0.01, "by_cell_at_300_k_w_per_m_k": {"1": 0.749, "2": 0.801, "3": 0.81, "4": 0.788, "5": 0.764, "6": 0.741}, "thermal_diffusivity_at_300_k_mm2_per_s": 0.423, "by_temperature_w_per_m_k": {"100 K": 0.384, "150 K": 0.529, "200 K": 0.635, "250 K": 0.714, "300 K": 0.775, "400 K": 0.862, "500 K": 0.92, "600 K": 0.959}, "notes_on_the_results": {"cautions": ["In cell 6, some interpolated modes away from Γ are imaginary, and are left out."]}}, "minimum_thermal_conductivity": {"method": "Cahill and Pohl's formula, for comparison, with the speeds of sound from Voigt's averages of VASP's r²SCAN+rVV10 elastic constants. For those a learned potential proposed how the ions follow a strain.", "known_error": "For about 75 oxides and nitrides, the value at 300 K was a median 1.0 times the measured one, and 0.7 to 1.6 for eight in ten. Such cells' Young's moduli average about a fifth under the measured ones, so the speeds are probably a tenth low.", "longitudinal_and_transverse_speeds_km_per_s": [5.46, 3.18], "at_300_k_w_per_m_k": 1.1, "at_high_temperature_w_per_m_k": 1.2}, "thermodynamics": {"method": "Our harmonic sums over the same r²SCAN+rVV10 modes of our DFT code, at constant volume.", "known_error": "They weren't checked against measurements. They leave out anharmonicity, expansion, the glass transition and the configurational entropy.", "heat_capacity_j_per_g_k": {"100 K": 0.299, "150 K": 0.457, "200 K": 0.597, "250 K": 0.717, "300 K": 0.82, "400 K": 0.981, "500 K": 1.1, "600 K": 1.18}, "vibrational_entropy_at_300_k_j_per_k_and_mole_of_atoms": 13.6, "zero_point_energy_mev_per_atom": 113.0}, "vibrations": {"method": "Our sums over the same harmonic r²SCAN+rVV10 modes and Allen–Feldman diffusivities of our DFT code, with the cells pooled. A participation ratio is 1 where all atoms share a mode's energy equally.", "known_error": "They weren't checked against measurements. In four cells of various glasses, VASP's wavenumbers agreed within about 5 cm⁻¹ (root mean square). So small a cell describes the lowest band poorly, and overstates a localised mode's participation ratio.", "columns": ["per cent of the modes", "their mean diffusivity in mm²/s", "per cent of the conductivity at 300 K", "their mean participation ratio at Γ", "per cent of the infrared intensity at Γ, by the Born charges of every cell"], "by_wavenumber_per_cm": {"0 to 100": [6.2, 0.746, 19.0, 0.41, 0.1], "100 to 200": [12.0, 0.563, 27.2, 0.41, 0.5], "200 to 300": [10.6, 0.475, 18.8, 0.41, 1.4], "300 to 400": [10.0, 0.396, 13.3, 0.4, 3.3], "400 to 500": [8.2, 0.315, 7.6, 0.39, 4.2], "500 to 600": [7.6, 0.243, 4.5, 0.34, 4.4], "600 to 700": [9.3, 0.235, 4.3, 0.28, 6.3], "700 to 800": [7.5, 0.226, 2.7, 0.29, 7.4], "800 to 900": [4.8, 0.163, 1.0, 0.21, 6.0], "900 to 1000": [3.7, 0.104, 0.4, 0.16, 4.5], "1000 to 1100": [4.2, 0.121, 0.3, 0.13, 9.2], "1100 to 1200": [3.7, 0.133, 0.3, 0.12, 9.6], "1200 to 1300": [3.0, 0.162, 0.2, 0.12, 10.6], "1300 to 1400": [3.7, 0.217, 0.2, 0.13, 14.7], "1400 to 1500": [3.3, 0.269, 0.2, 0.11, 11.5], "1500 to 1600": [2.0, 0.208, 0.1, 0.06, 6.0], "1600 to 1700": [0.1, 0.057, 0.0, 0.03, 0.3]}}, "dielectric_response": {"method": "Perturbation theory in r²SCAN+rVV10 by our DFT code, on a shifted 2×2×2 mesh, with the ions' part from the harmonic modes at Γ. One soft mode can dominate that part in a cell, so these are medians over every cell.", "known_error": "These weren't themselves checked against measurements. In 356 oxide cells both constants were a median 2% above those of a method in VASP, whose static constant erred by about 25% against measured oxides. That one was 1.6 to 1.8 times too high for five of nine films with much La or Zr, and only 0.4 to 0.6 of the four highest measured constants, those of Nb₂O₅, SrTa₂O₆, LaLuO₃ and a bismuth borate.", "electronic_dielectric_constant": 2.29, "static_dielectric_constant": 4.61, "mean_born_charges_e": {"Al": 2.73, "B": 2.22, "O": -1.61, "Si": 3.24}}, "run_times": ["r²SCAN+rVV10 relaxation, perturbation theory with a field and Allen–Feldman sums in our DFT code, 6 runs (96 to 104 atoms): 370 to 410 s each on 16 vCPUs (AMD EPYC)."]}